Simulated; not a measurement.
{"title": "H₂O breaking the Si–N back bond (to *N) of (*N)₂(*NH)SiCl, on β-Si₃N₄(0001) with 6.0 Cl and 6.0 NH per nm²", "sort": "cleavage of a back bond", "process": "chemical etching, by neutral molecules or atoms in a vacuum, with no ions, light or solvent", "equation": "(*N)₂(*NH)SiCl + H₂O(g) → (*N)(*NH)SiCl(OH) + *NH", "notation": "A star marks an atom that is bound to the rest of the solid, a dot a dangling bond, and (g) one molecule or atom in the gas.", "surface": "β-Si₃N₄(0001) with 6.0 Cl and 6.0 NH per nm².", "molecules": ["H₂O, water"], "series": [{"series": "A molecule breaks one of a surface atom's bonds (the proton's relay: none; the surface: β-Si₃N₄(0001) with 6.0 Cl and 6.0 NH per nm²; the site: 1; the bond: to *N (a back bond); the atom's end groups: Cl; the atom's bonds to the solid: 3)", "what_changes": "the etchant", "here": "H₂O"}, {"series": "A molecule breaks one of a surface atom's bonds (the etchant: H₂O; the proton's relay: none; the surface: β-Si₃N₄(0001) with 6.0 Cl and 6.0 NH per nm²; the site: 1; the atom's end groups: Cl; the atom's bonds to the solid: 3; the kind of bond: one to the solid)", "what_changes": "the bond", "here": "to *N (a back bond)"}, {"series": "A molecule breaks one of a surface atom's bonds (the etchant: H₂O; the proton's relay: none; the atom's end groups: Cl; the atom's bonds to the solid: 3; the kind of bond: one to the solid)", "what_changes": "the surface and its site, and where an atom has unlike bonds the one that breaks", "here": "β-Si₃N₄(0001) with 6.0 Cl and 6.0 NH per nm²; site 1; (*N)₂(*NH)SiCl; bond to *N (a back bond)"}, {"series": "A molecule breaks one of a surface atom's bonds (the etchant: H₂O; the proton's relay: none; the surface: β-Si₃N₄(0001) with 6.0 X and 6.0 NH per nm²; the site: 1; the bond: to *N (a back bond); the atom's end groups: X; the atom's bonds to the solid: 3)", "what_changes": "the halogen X", "here": "Cl"}], "method": {"slab": "The slab was cut from the bulk crystal, with five atomic planes. Its lowest layers are held at the bulk's places, and their cut bonds are capped with H. Its top was annealed with the learned potential PET-MAD-S 1.6, and r²SCAN+rVV10 then chose among several forms. For this record DFT relaxed all but the 60 held atoms of the slab's 141 (Si₄₅N₆₀H₂₇Cl₉), in a periodic cell of 13.16 by 13.16 Å at 120° (1.50 nm²) that is 25 Å high. The cell's sides and the held atoms' places were set beforehand, with our DFT code, another plane-wave PAW code.", "dft": "Plane-wave PAW DFT in VASP 6.6.1, with a cutoff of 500 eV, the Γ point alone, Gaussian smearing of 0.01 eV and a dipole correction. Each gas is one molecule in a box, at the same cutoff. The PAW datasets are VASP's Cl_h, H_GW, N_GW_new, O_GW_new and Si, whose projectors are applied in real space on slabs. Structures were converged on r²SCAN+rVV10's own forces, to 0.03 eV/Å unless a doubt says otherwise, by our optimiser, in which a learned potential only chooses the next point. Each energy is then a single point from a fresh start, with its total moment held at a whole number. Where a closed shell on a slab had orbitals that polarise easily, or a narrow gap, a start with opposed moments was tried too, and a triplet if that won, if the gap was narrow or, in r²SCAN+rVV10, if one atom had filled and empty levels close together. A molecule with a small gap was tried at other total moments. Other methods began from r²SCAN+rVV10's moments, and on a slab kept an open shell's total. The lowest state is given, and that search can miss a lower one. The values in HSE06-D3(BJ), rev-vdW-DF2 and RPBE are such single points on r²SCAN+rVV10's structures, and not those methods' own minima or saddles. RPBE has no dispersion term, so can put a state that dispersion binds, as it does a large adsorbed molecule, far too high. Short launches in RPBE start each run, seed its spins, and print the charges of r²SCAN+rVV10's orbitals, which they then hold still. Their energies and forces, of which VASP can warn, aren't used. HSE06's exact exchange is on VASP's coarser grid (PRECFOCK = Fast), which by an estimate puts about 1% of such cases off by 0.02 to 0.05 eV, or over 10% of a small value.", "search": "Paths were searched with the potential PET-MAD (PET-MAD-S 1.6, learned from r²SCAN without spin), with D3(BJ) added. From 2 choices of reacting atoms it relaxed 99 poses with the bonds half made, tried to climb from 5 of them to saddles, and drove the bonds from 10 other starts, and found 10 paths, repeats included. 5 of the lowest paths were then tried in DFT. The record gives one that runs downhill from the gas if there is one, and otherwise the lowest, preferring those without side reactions. Each saddle has a negative curvature in DFT, and was followed down on both sides. A lower path, or another reaction altogether, may exist. Any barrier between the gas and the path's start wasn't searched for in DFT. Beside those counts, a second search from 25 new starts, with another learned potential, offered DFT two further paths. The path that is given came from it. The lowest product was also sought by a second search, from new starts.", "clusters": "A value “on a cluster” is the slab's in HSE06-D3(BJ), plus the named method's less HSE06-D3(BJ)'s on H12ClN3OSi3, which is cut from each structure around the reacting atoms, with H on its 9 cut bonds. A gas is its own cluster. Those runs are PySCF's, all-electron and scalar-relativistic (X2C), with density fitting and no counterpoise correction. The functionals are in x2c-TZVPPall with added diffuse functions, and the VV10 and rVV10 terms are evaluated on densities that were converged without them. CCSD(T) is on restricted Hartree–Fock orbitals in x2c-TZVPPall, with a frozen core, and without the empty natural orbitals that MP2 and HSE06 hardly fill. MP2 adds those orbitals and the step to x2c-QZVPPall with diffuse functions, without extrapolating. Whatever the cluster leaves out, such as most of a molecule's binding by dispersion, stays the hybrid's. As a test of the cut, the change from r²SCAN+rVV10 to HSE06-D3(BJ) in the barrier differs by 0.01 eV between cluster and slab, or 0% of that value. In six steps of deposition, ωB97M-V's values on a cluster lay a mean 0.07 eV (6%) from its values on the whole slab in our DFT code, mostly binding more, and 0.19 eV (25%) for one adsorption.", "zero_point_terms": "They are harmonic, from the vibrations of 11 atoms at and around the reacting bonds, with all the others held. DFT's are from central differences of 0.03 Å, which soften the turning of an X–H, so that a free H₂'s or HF's reads up to about 200i cm⁻¹. "}, "known_errors": ["Where 17 saddles from the same search were set against experiments, mostly for small molecules on silicon and metals, r²SCAN+rVV10's energy from the gas was off by 0.38 eV on average (70% of their mean size), and too low in 16. Against seven measured activation energies of eliminations from silanes, halodisilanes and germanes in the gas, r²SCAN+rVV10 with zero-point terms was off by 0.18 eV on average (8%), and missed our mark on the changes between like reactions (0.28 eV off, or about 100% of their mean size). On those molecules ωB97M-V (7%) and CCSD(T) (5%) met our marks. The highest step of one atom's removal didn't predict the measured activation energies of eight whole etches of Si and SiO₂, and missed our mark. Three of those, all by halogens or their atoms, had a stage for which no path to a stable product was found, and the other five were off by 0.8 eV on average (about 80%). These checks, and any counts of repeated searches, are from calculations in our DFT code, another code. The quickest 26 of 28 steps that were searched afresh in both codes had the same sort of outcome, though in one a search found only a part of the path. Their r²SCAN+rVV10 barriers and other energies differed by a mean 0.018 eV (under 2%), and by at most 0.05 eV but for two reaction energies (0.13 and 0.28 eV), whose searches probably found different products. The other 2 weren't compared.", "In a random 44 steps with a whole barrier, a harder search from another seed moved that by a mean 0.04 eV (3%), and lowered no highest saddle by over 0.05 eV, but in two it found only a barrier 0.3 or 0.5 eV (5 or 48%) higher. Of eight with a partial or stray path, it lowered one by 1.05 eV (75% of those barriers' mean). Of 11 with no barrier, it gave a saddle in one. ", "Energies are electronic ones, extrapolated to no smearing, with no zero-point, thermal or entropy terms and no spin–orbit coupling. They hold for this slab and coverage, and the slab's size wasn't varied for this case."], "reacting_bonds": {"mechanism_searched": "The reacting Si atom gains OH, and the N atom from which it parts gains H.", "site_and_mechanism": "directly", "bonds_to_form": ["Si85–O142", "N79–H143"], "bonds_to_break": ["O142–H143", "Si85–N79"]}, "outcome": "Two saddles were found on the path.", "values": [{"quantity": "barrier", "definition": "The energy of saddle 1 less that of the adsorbed complex. It's the path's largest rise from a minimum to a later saddle. The path itself starts 0.03 eV above the latter, and no barrier between those two was calculated.", "eV": {"r²SCAN+rVV10": 2.28, "CCSD(T) on a cluster": 2.52, "HSE06-D3(BJ)": 2.4, "rev-vdW-DF2": 2.15, "RPBE": 2.8, "ωB97M-V on a cluster": 2.47}, "agreement": "The slab's 3 methods with dispersion span 0.25 eV, or 11% of r²SCAN+rVV10's value.", "zero_point_term_to_add_eV": {"r²SCAN+rVV10": -0.03}}, {"quantity": "saddle's energy from the gas", "definition": "The energy of saddle 1 less that of the reactants apart. It's negative where the saddle lies below the gas's level.", "eV": {"r²SCAN+rVV10": 2.11, "CCSD(T) on a cluster": 2.38, "HSE06-D3(BJ)": 2.24, "rev-vdW-DF2": 2.0, "RPBE": 2.83, "ωB97M-V on a cluster": 2.32}, "agreement": "The slab's 3 methods with dispersion agree on the sign, and span 0.24 eV, or 11% of r²SCAN+rVV10's value. RPBE, without dispersion, has the same sign as r²SCAN+rVV10.", "zero_point_term_to_add_eV": {"r²SCAN+rVV10": 0.0}}, {"quantity": "reverse barrier", "definition": "The energy of saddle 1 less that of the path's end. It's the largest such rise on the way back from the path's end.", "eV": {"r²SCAN+rVV10": 1.67, "CCSD(T) on a cluster": 1.76, "HSE06-D3(BJ)": 1.63, "rev-vdW-DF2": 1.49, "RPBE": 1.94, "ωB97M-V on a cluster": 1.75}, "agreement": "The slab's 3 methods with dispersion span 0.18 eV, or 11% of r²SCAN+rVV10's value.", "zero_point_term_to_add_eV": {"r²SCAN+rVV10": -0.1}}, {"quantity": "adsorption energy", "definition": "The energy of the adsorbed complex less that of the reactants apart. It's negative where the gas binds, before it reacts. Only places near the reacting sites were searched.", "eV": {"r²SCAN+rVV10": -0.17, "CCSD(T) on a cluster": -0.14, "HSE06-D3(BJ)": -0.16, "rev-vdW-DF2": -0.15, "RPBE": 0.03, "ωB97M-V on a cluster": -0.15}, "agreement": "The slab's 3 methods with dispersion agree on the sign, and span 0.02 eV, or 12% of r²SCAN+rVV10's value.", "zero_point_term_to_add_eV": {"r²SCAN+rVV10": 0.03}}, {"quantity": "reaction energy", "definition": "The energy of the path's end less that of the reactants apart. It's negative where the step releases energy. The product is the minimum in which this path ends, and may not be the lowest.", "eV": {"r²SCAN+rVV10": 0.44, "CCSD(T) on a cluster": 0.62, "HSE06-D3(BJ)": 0.61, "rev-vdW-DF2": 0.51, "RPBE": 0.88, "ωB97M-V on a cluster": 0.57}, "agreement": "The slab's 3 methods with dispersion agree on the sign, and span 0.17 eV, or 39% of r²SCAN+rVV10's value. RPBE, without dispersion, has the same sign as r²SCAN+rVV10.", "zero_point_term_to_add_eV": {"r²SCAN+rVV10": 0.1}}, {"quantity": "reaction energy to the lowest product found", "definition": "The same equation's energy, to the lowest product of a separate search over sites and conformers, which a learned potential proposed and DFT relaxed. No path to that product was calculated. This case's series take this value. Its route or site: directly. In it N79 is bonded to H143, Si43 and Si67; Si85 is bonded to O142, N99, N94 and Cl133; O142 is bonded to H144 and Si85; H143 is bonded to N79.", "eV": {"r²SCAN+rVV10": 0.32, "HSE06-D3(BJ)": 0.5, "rev-vdW-DF2": 0.39, "RPBE": 0.8}, "agreement": "The slab's 3 methods with dispersion agree on the sign, and span 0.18 eV, or 56% of r²SCAN+rVV10's value. RPBE, without dispersion, has the same sign as r²SCAN+rVV10."}], "rate_constants": {"about": "log₁₀ of rates in s⁻¹ over one saddle at one site, by harmonic transition-state theory. Each takes its method's energies, and r²SCAN+rVV10's quantum vibrations of the atoms that the zero-point terms cover, with those under 50 cm⁻¹ raised to that. The spread is that of the methods with dispersion. It isn't the whole error, since tunnelling, other paths, anharmonic motion and the other atoms' entropy are left out. None is given where a barrier is too low for the theory, or from a molecule that the method binds by under 3kT. They haven't been checked against measurements, and aren't rates of growth or etching.", "tables": [{"of": "From the gas over saddle 1. It's for a free site and an ideal gas at 1 Torr, and holds while adsorbed molecules mostly desorb again. None is given where they would mostly fill the site.", "rates": [{"celsius": 25, "log10_per_second": {"r²SCAN+rVV10": -33.4, "CCSD(T) on a cluster": -38.1, "HSE06-D3(BJ)": -35.6, "rev-vdW-DF2": -31.7, "RPBE": -45.6, "ωB97M-V on a cluster": -37.0}, "spread_in_decades": 6.4}, {"celsius": 250, "log10_per_second": {"r²SCAN+rVV10": -18.3, "CCSD(T) on a cluster": -21.0, "HSE06-D3(BJ)": -19.6, "rev-vdW-DF2": -17.3, "RPBE": -25.3, "ωB97M-V on a cluster": -20.4}, "spread_in_decades": 3.7}, {"celsius": 600, "log10_per_second": {"r²SCAN+rVV10": -10.2, "CCSD(T) on a cluster": -11.8, "HSE06-D3(BJ)": -11.0, "rev-vdW-DF2": -9.6, "RPBE": -14.3, "ωB97M-V on a cluster": -11.4}, "spread_in_decades": 2.2}]}, {"of": "From the adsorbed complex over saddle 1. The molecule can desorb instead, so this doesn't rank gases by how readily they react.", "rates": [{"celsius": 25, "log10_per_second": {"r²SCAN+rVV10": -27.8, "CCSD(T) on a cluster": -31.9, "HSE06-D3(BJ)": -29.8, "rev-vdW-DF2": -25.7, "RPBE": null, "ωB97M-V on a cluster": -30.9}, "spread_in_decades": 6.2}, {"celsius": 250, "log10_per_second": {"r²SCAN+rVV10": -12.0, "CCSD(T) on a cluster": null, "HSE06-D3(BJ)": null, "rev-vdW-DF2": null, "RPBE": null, "ωB97M-V on a cluster": null}}]}, {"of": "Backwards from the path's end over saddle 1.", "rates": [{"celsius": 25, "log10_per_second": {"r²SCAN+rVV10": -14.0, "CCSD(T) on a cluster": -15.6, "HSE06-D3(BJ)": -13.4, "rev-vdW-DF2": -10.9, "RPBE": -18.6, "ωB97M-V on a cluster": -15.4}, "spread_in_decades": 4.7}, {"celsius": 250, "log10_per_second": {"r²SCAN+rVV10": -2.6, "CCSD(T) on a cluster": -3.5, "HSE06-D3(BJ)": -2.2, "rev-vdW-DF2": -0.8, "RPBE": -5.2, "ωB97M-V on a cluster": -3.4}, "spread_in_decades": 2.7}, {"celsius": 600, "log10_per_second": {"r²SCAN+rVV10": 3.5, "CCSD(T) on a cluster": 3.0, "HSE06-D3(BJ)": 3.7, "rev-vdW-DF2": 4.6, "RPBE": 1.9, "ωB97M-V on a cluster": 3.0}, "spread_in_decades": 1.6}]}]}, "states": {"about": "All of these are r²SCAN+rVV10's, unless a key names another method. An atom's number is its place in the cell, and a bonded neighbour is any atom within about 1.3 times the sum of the covalent radii, which at a saddle can be a mere contact. Energies count from the surface before the step, with any arriving gas far away. An imaginary wavenumber is from DFT's curvature along a direction that the optimiser's model gave, so its size is roughly a lower limit. Stiff vibrations are the harmonic ones above 1300 cm⁻¹, of the atoms around the reacting bonds alone. A slab's gap and edges are those of the whole thin slab at its k-points, surface states and underside included, so they aren't the material's own. Where a molecule has no bound empty level, its LUMO is a state of its box. The dipole is the whole cell's, and is positive where its positive end is on top. Bader's charges are from VASP's smooth valence density, in basins that critic2 found, and in tests lay up to 0.23 e from those of our DFT code (about 6% of Si's, and 10% of H's). ", "in_order": [{"state": "the surface before the step", "is": "a minimum", "lengths_Å": {"Si85–N79": 1.73}, "stiff_vibrations_per_cm": [3522], "bonded_neighbours_Å": {"N79": "Si85 1.73, Si67 1.73, Si43 1.74", "Si85": "N99 1.69, N94 1.71, N79 1.73, Cl133 2.07"}, "bader_charges_e": {"N79": -2.32, "Si85": 3.06}, "gap_eV": {"r²SCAN+rVV10": 4.57, "HSE06-D3(BJ)": 4.97}, "band_edges_from_the_vacuum_eV": {"r²SCAN+rVV10": {"highest_filled": -6.42, "lowest_empty": -1.85}, "HSE06-D3(BJ)": {"highest_filled": -7.06, "lowest_empty": -2.09}}, "dipole_e_Å": -1.08}, {"state": "the arriving gas", "is": "a molecule of H₂O", "lengths_Å": {"O142–H143": 0.96}, "stiff_vibrations_per_cm": [1629, 3778, 3882], "bonded_neighbours_Å": {"O142": "H143 0.96, H144 0.96", "H143": "O142 0.96"}, "bader_charges_e": {"O142": -1.25, "H143": 0.62}, "homo_lumo_gap_eV": {"r²SCAN+rVV10": 7.19, "HSE06-D3(BJ)": 7.95}}, {"state": "the adsorbed complex", "is": "a minimum off the path, the lowest that was found with the gas whole, which may lie at another site", "energy_eV": -0.17, "lengths_Å": {"O142–H143": 0.96, "H143–Cl133": 2.53, "O142–Cl137": 3.14}, "stiff_vibrations_per_cm": [1630, 3498, 3741, 3848], "bonded_neighbours_Å": {"Cl133": "Si85 2.08", "Cl137": "Si89 2.06", "O142": "H144 0.96, H143 0.96", "H143": "O142 0.96"}, "bader_charges_e": {"Cl133": -0.77, "Cl137": -0.75, "O142": -1.26, "H143": 0.64, "sum over the atoms from the gas": -0.01}, "gap_eV": {"r²SCAN+rVV10": 4.58, "HSE06-D3(BJ)": 4.97}, "dipole_e_Å": -1.06}, {"state": "the path's start", "is": "a minimum", "energy_eV": -0.14, "lengths_Å": {"Si85–O142": 5.04, "N79–H143": 5.46, "O142–H143": 0.96, "Si85–N79": 1.73}}, {"state": "saddle 1", "is": "a saddle", "energy_eV": 2.11, "lengths_Å": {"Si85–O142": 1.85, "N79–H143": 1.24, "O142–H143": 1.33, "Si85–N79": 1.9}, "angles_deg": {"H143–O142–Si85": 73, "N79–Si85–O142": 78, "O142–H143–N79": 134, "Si85–N79–H143": 72}, "imaginary_wavenumber_per_cm": 1180, "stiff_vibrations_per_cm": [1536, 1731, 3424, 3741], "bonded_neighbours_Å": {"N79": "H143 1.24, Si67 1.78, Si43 1.79, Si85 1.90", "Si85": "N99 1.75, N94 1.77, N79 1.90, O142 1.85, Cl133 2.12", "O142": "H144 0.96, Si85 1.85", "H143": "N79 1.24"}, "bader_charges_e": {"N79": -2.16, "Si85": 3.06, "O142": -1.39, "H143": 0.53, "sum over the atoms from the gas": -0.21}, "gap_eV": {"r²SCAN+rVV10": 4.53, "HSE06-D3(BJ)": 4.94}, "dipole_e_Å": -1.19}, {"state": "intermediate 1", "is": "a minimum", "energy_eV": 1.61, "lengths_Å": {"Si85–O142": 1.68, "N79–H143": 1.04, "O142–H143": 2.34, "Si85–N79": 1.95}}, {"state": "saddle 2", "is": "a saddle", "energy_eV": 1.74, "lengths_Å": {"Si85–O142": 1.68, "N79–H143": 1.04, "O142–H143": 2.17, "Si85–N79": 2.07}, "angles_deg": {"H143–O142–Si85": 72, "N79–Si85–O142": 83, "O142–H143–N79": 96, "Si85–N79–H143": 90}, "stiff_vibrations_per_cm": [3255, 3453, 3810], "bonded_neighbours_Å": {"N79": "H143 1.04, Si67 1.82, Si43 1.82, Si85 2.07", "Si85": "O142 1.68, N99 1.74, N94 1.78, N79 2.07, Cl133 2.20", "O142": "H144 0.96, Si85 1.68", "H143": "N79 1.04"}, "bader_charges_e": {"N79": -1.99, "Si85": 3.06, "O142": -1.48, "H143": 0.45, "sum over the atoms from the gas": -0.36}, "gap_eV": {"r²SCAN+rVV10": 4.46, "HSE06-D3(BJ)": 4.89}, "dipole_e_Å": -1.29}, {"state": "the path's end", "is": "a minimum", "energy_eV": 0.44, "lengths_Å": {"Si85–O142": 1.66, "N79–H143": 1.02, "O142–H143": 2.59, "Si85–N79": 2.93}, "stiff_vibrations_per_cm": [1322, 3297, 3393, 3767], "bonded_neighbours_Å": {"N79": "H143 1.02, Si43 1.70, Si67 1.71", "Si85": "O142 1.66, N94 1.70, N99 1.72, Cl133 2.08", "O142": "H144 0.97, Si85 1.66", "H143": "N79 1.02"}, "bader_charges_e": {"N79": -2.02, "Si85": 3.08, "O142": -1.47, "H143": 0.47, "sum over the atoms from the gas": -0.33}, "gap_eV": {"r²SCAN+rVV10": 4.59, "HSE06-D3(BJ)": 5.0}, "dipole_e_Å": -1.01}]}, "structures": {"about": "Positions in Å of the reacting groups and the atoms that hold them, with the vacuum along +z. The minima and saddles are r²SCAN+rVV10's. The slab is periodic in its plane, so two bonded atoms may be printed a cell apart.", "the path's start": "Si43 1.51 2.21 10.10; Si67 2.67 -0.20 11.55; N79 1.98 1.39 11.55; Si85 1.54 2.22 12.99; N94 2.19 3.80 13.06; N99 -0.14 2.39 12.92; Cl133 2.04 1.35 14.79; O142 -0.18 0.10 17.23; H143 -0.17 -0.19 16.31; H144 0.44 -0.49 17.67", "saddle 1": "Si43 1.49 2.21 10.10; Si67 2.74 -0.26 11.55; N79 1.81 1.26 11.59; Si85 1.34 2.13 13.21; N94 2.16 3.69 13.06; N99 -0.22 2.88 12.93; Cl133 2.26 1.55 15.03; O142 0.31 0.59 13.30; H143 0.85 0.65 12.09; H144 0.71 -0.14 13.78", "saddle 2": "Si43 1.49 2.23 10.09; Si67 2.74 -0.28 11.56; N79 1.77 1.26 11.60; Si85 1.33 2.16 13.41; N94 2.14 3.69 13.01; N99 -0.24 2.77 12.96; Cl133 2.16 2.24 15.45; O142 0.78 0.61 13.81; H143 0.87 0.74 11.64; H144 0.79 0.43 14.75", "the path's end": "Si43 1.51 2.21 10.10; Si67 2.69 -0.24 11.52; N79 1.92 1.28 11.46; Si85 1.24 2.58 13.99; N94 2.08 3.89 13.31; N99 -0.19 2.32 13.07; Cl133 0.55 2.80 15.95; O142 2.29 1.34 14.32; H143 1.09 1.16 12.04; H144 2.20 1.10 15.25"}, "notes_on_the_results": {"doubts": ["The crystal's own narrow channels run straight through the slab, to its held back. Its lowest empty level lies at its back."]}, "run_times": ["search for the lowest product with the learned potential PET-MAD and D3(BJ) (144 atoms): 689 s on 16 vCPUs (AMD EPYC).", "search for the step's paths with the learned potential PET-MAD and D3(BJ) (144 atoms): 4,985 s on 16 vCPUs (AMD EPYC).", "starts for a second search with the learned potential PET-MAD and D3(BJ) (144 atoms): 452 s on 8 vCPUs (AMD EPYC).", "searches for saddles and their ends with a learned potential, and not DFT (144 atoms): 57 s on one shared H100.", "single points on a second search's paths with the learned potential PET-MAD and D3(BJ) (144 atoms): 88 s on 4 vCPUs (AMD EPYC).", "first guesses at the step's saddles with the learned potential PET-MAD and D3(BJ) (144 atoms): 281 s on 16 vCPUs (Intel Xeon).", "relaxations with a learned potential, and not DFT (144 atoms): 44 s on one shared H100.", "checks of the proposed structures with the learned potential PET-MAD and D3(BJ) (144 atoms): 33 s on 8 vCPUs (AMD EPYC).", "single points of a molecule or a capped cluster in HSE06-D3(BJ), ωB97M-V, r²SCAN+rVV10, in a triple-zeta basis, in PySCF, 6 runs (3 to 20 atoms): 12 to 190 s each on 8 vCPUs (AMD EPYC).", "CCSD(T) of a molecule or a capped cluster in a triple-zeta basis, with MP2 in a quadruple-zeta one, in PySCF, 5 runs (17 to 20 atoms): 252 to 828 s each on 16 vCPUs (AMD EPYC, Intel Xeon).", "CCSD(T) of a molecule or a capped cluster in a triple-zeta basis, with MP2 in a quadruple-zeta one, in PySCF (3 atoms): 6 s on 8 vCPUs (AMD EPYC)."]}